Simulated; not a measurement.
{"formula": "BaSrCu2P2", "space_group": "P-3m1", "property": "orbital make-up of the electronic states", "method": {"name": "r²SCAN, with Löwdin's projections of the states", "program": "our DFT code", "known_error": "In our tests on 61 crystals, our DFT code and VASP agreed within 0.05 eV on a centre and 1 point on a share nine times in ten, but another choice of orbitals often changes a share by 10 to 60% of itself, and typically moves a centre by 0.1 eV, or by 0.3 for an early metal's d and 0.7 for a metal's p."}, "notes": ["Our DFT code projects the states on free atoms' orbitals, made orthogonal by Löwdin's method, and our own script averages over energy, so counts and shares are approximate.", "A shell's centre is the mean energy of the middle 80% of its filled states, over all its element's atoms, and its marks are the means around their 10% and 90% points. Its count includes its share of the bonds, so a formally empty shell has one too.", "Energies are from the Fermi level, and states are counted down to −12 eV, or −17 for Ba 5p and P 3p. A shell may have gaps between its marks, so its centre is a mean and needn't be a level. Weight in a distant band can pull a mark far out, and the centre too.", "Densities of states are of both spins, and are converged to about 5%, except beside narrow peaks and in dips. Those at the Fermi level are averaged over about 0.1 eV, so beside a steep edge they take in its tail.", "The rest of the states lies in shells that aren't named, such as most elements' outer s, or in no orbital, as between the atoms. Most metals' empty p shells aren't projected on, so their neighbours' counts and shares take in part of that weight.", "The empty d shells of Ba and Sr are projected on for the shares, and not for the counts.", "The d shells of Ba and Sr are wide enough to take in part of the neighbours' states, so their weight at the Fermi level can be too high.", "These states are calculated without spin–orbit coupling, which would split Ba 5p."], "values": {"filled_shells": {"Ba 5p": {"electrons_per_atom": 6.0, "centre_eV": -13.88, "lower_mark_eV": -14.3, "upper_mark_eV": -12.8}, "Cu 3d": {"electrons_per_atom": 9.8, "centre_eV": -3.21, "lower_mark_eV": -4.1, "upper_mark_eV": -2.0}, "P 3p": {"electrons_per_atom": 4.7, "centre_eV": -2.95, "lower_mark_eV": -5.0, "upper_mark_eV": -1.2}}, "states_at_the_fermi_level_per_eV_per_atom": 0.12, "mean_states_per_eV_per_atom_in_ranges_from_the_fermi_level": {"−1.5 to 0 eV": 0.34, "−0.3 to 0 eV": 0.088, "0 to 0.3 eV": 0.18, "0 to 1.5 eV": 0.38}, "shares_at_the_fermi_level_percent": {"Ba 5d": 44, "P 3p": 23, "Sr 4d": 11, "Cu 3d": 11, "the rest": 12}, "states_at_the_fermi_level_per_eV_per_atom_of_its_element": {"Ba 5d": 0.32, "Sr 4d": 0.08, "Cu 3d": 0.039, "P 3p": 0.082}}, "structure": {"cell": {"a": 4.144, "c": 8.866}, "sites": [["Ba", "1a", 0, 0, 0], ["Sr", "1b", 0, 0, 0.5], ["Cu", "2d", "1/3", "2/3", 0.2619], ["P", "2d", "1/3", "2/3", 0.738]], "relaxed_in": "r²SCAN", "starting_structure": "a calculated one from the Open Quantum Materials Database"}, "ground_state": {"method": "r²SCAN", "program": "our DFT code", "energy_above_hull_meV_per_atom": 2, "magnetic_order": "none"}, "notes_on_the_results": {"notes": ["Within 1.5 eV of the Fermi level the density of states, per eV and atom and averaged over about 0.1 eV, is highest (1.09) at −1.40 eV. Within 1.5 eV of the Fermi level it is lowest (0.081) at −0.15 eV."]}, "run_times": {"this_property": ["Our DFT code, r²SCAN single point with density of states, 2 runs (6 atoms, 400 k-points, 2,592-point k-mesh for the density of states): 12 to 13 s each on 16 vCPUs (AMD EPYC).", "Of these, the runs added for the analysis of the shells (methods run: r²SCAN) used 3.5 vCPU-minutes.", "Of these, the runs added for the analysis of the Fermi level (methods run: r²SCAN) used 3.2 vCPU-minutes.", "A calculation may also rest on runs that weren't added for it."]}}